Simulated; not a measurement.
{"formula": "Ce2ThS5", "space_group": "Pnma", "property": "band gap and magnetic moments under pressure", "method": {"name": "r²SCAN, from cells of slightly less and more volume with the shape and atoms relaxed, at 0 K", "program": "dft", "known_error": "In our tests of r²SCAN on nine mostly stiff crystals without moments, the gap's dE/d ln V was on average 1.0 eV from the measured one and its dE/dP 7 meV per GPa, though a soft crystal's error per GPa can be many times that, and those tests say nothing of a magnet's slopes."}, "notes": ["The slopes leave out spin–orbit coupling, which can change them.", "The remaining notes are on the crystal's structure and ground state.", "r²SCAN leaves the 4f electron of trivalent Ce at the Fermi level, which can make an insulator a metal. A partly filled 4f shell has several states in r²SCAN, and a calculation can end in one that is up to 0.1 eV per atom above the lowest.", "Beside the open 4f shell of trivalent Ce, Eu or Yb, the gap in r²SCAN usually opens at the 4f levels, and was 4 to 8 times too narrow in our tests on five oxides.", "r²SCAN can choose the wrong magnetic order, or give one to a crystal that really has none."], "caution": "Some of these results are doubtful; see the notes after them.", "values": {"gap_slope_with_pressure_meV_per_GPa": null, "gap_slope_with_log_volume_eV": null, "least_direct_gap_slope_with_log_volume_eV": null, "log_moment_slope_with_log_volume": null, "hydrostatic_bulk_modulus_GPa": null}, "structure": {"cell": {"a": 12.115, "b": 8.309, "c": 7.613}, "sites": [["Ce", "8d", 0.1776, 0.0008, 0.017], ["Th", "4c", 0.009, 0.25, 0.5749], ["S", "4c", 0.0027, 0.25, 0.9573], ["S", "4c", 0.1873, 0.25, 0.3312], ["S", "4c", 0.284, 0.25, 0.8001], ["S", "8d", 0.0995, 0.542, 0.6614]], "relaxed_in": "r²SCAN", "starting_structure": "a calculated one from the Materials Project"}, "ground_state": {"method": "r²SCAN", "program": "dft", "energy_above_hull_meV_per_atom": 0, "band_gap_eV": 0.6, "band_gap_with_spin_orbit_eV": 0.56, "magnetic_order": "ferromagnetic", "kind_of_order_is_decided_in_this_method": false}, "notes_on_the_results": {"notes": ["Under pressure the cell's shape doesn't follow smoothly, so the numbers that follow may be far off, and don't count as results. With 2% less and more volume (steps of 0.02 in ln V), and the shape and atoms relaxed, in the same magnetic order, the pressure changes by +1.39 and −1.34 GPa, which is a bulk modulus of 68.2 GPa. Each 1% of volume changes a by 0.41%, b by 0.22% and c by 0.37%. The r²SCAN gap changes by −19 meV when squeezed and by +68 meV when stretched. Those make no single slope. The squeezed side alone gives a dE/d ln V of 0.96 eV and the stretched side 3.38, and neither counts as a result. The least direct gap changes by −19 meV when squeezed and by +68 meV when stretched. Those make no single slope. The squeezed side alone gives a dE/d ln V of 0.96 eV and the stretched side 3.38, and neither counts as a result. The integral of the spin density's size, which is 0.28 μB per atom, changes by −0.53% when squeezed and by +0.27% when stretched, so d ln m/d ln V is 0.20. The net moment doesn't change.", "Its elastic constants didn't settle whether the structure is mechanically stable, and these results are for it with its symmetry kept.", "The remaining notes are on the crystal's structure and ground state.", "The magnetic order is undecided, since the runs disagree on how the lowest states rank."]}, "run_times": {"this_property": ["r²SCAN relaxation in a fixed cell, with its SCF unconverged, 9 runs (32 atoms, 60 k-points, spin-polarised): 7.0 to 13 min each on 16 vCPUs (AMD EPYC), summing to 76 min.", "r²SCAN relaxation in a fixed cell, 9 runs (32 atoms, 60 k-points, spin-polarised): from 48 min (5 steps) to 78 min (6 steps) on 32 vCPUs (AMD EPYC), summing to 9.0 h.", "r²SCAN single point with band energies, 3 runs (32 atoms, 60 k-points, spin-polarised): from 19 min to 51 min (both of those: bands at 21 k-points) on 16 vCPUs (AMD EPYC), summing to 2.0 h.", "Together these used 339 vCPU-hours."]}}